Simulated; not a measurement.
{"formula": "Pr3WO6(BO3)", "space_group": "P6_3", "property": "elastic stiffness", "method": {"name": "r²SCAN, from the stresses under strains of about 1% with the atoms relaxed, at 0 K", "program": "our DFT code", "known_error": "In our tests of r²SCAN on semiconductors and insulators without moments, the bulk modulus was typically 6% from the measured one (167 crystals), and the shear modulus 4%, mostly too high (57)."}, "notes": ["The constants are the independent ones, in Voigt's notation, with x along a and y in the plane of a and b.", "The first three moduli are a polycrystal's, as Hill's means of Reuss's and Voigt's bounds, and they give the sound speeds and the Debye temperature. The hydrostatic bulk modulus is a single crystal's, in the limit of zero pressure. The minimum conductivity is Cahill's estimate of what vibrations alone would carry in the same solid fully disordered, at high temperature, and isn't the crystal's.", "An elastically stable crystal can still have unstable vibrations.", "With 4f held in the core, any softening from those electrons' order or their response to a strain is left out. In our tests on 19 such crystals of trivalent lanthanides, eight of them elements, the bulk modulus was typically 4% from the measured one.", "The values leave out spin–orbit coupling.", "The remaining notes are on the crystal's structure and ground state.", "Pr is calculated as trivalent, with its 4f electrons held in the core, so their moment and levels are left out. Its PAW file is pslibrary's, regenerated with an added f projector that was set by agreement with VASP.", "Pr's filled 4f level can really lie above the anions' bands, and narrow the gap greatly.", "The gap in r²SCAN is usually too narrow, unless a real 4f level lies inside it.", "The ground state's values with spin–orbit coupling are our DFT code's without it, plus the changes that VASP finds in r²SCAN, since our DFT code can't add it with our PAW files that hold 4f electrons in the core."], "values": {"bulk_modulus_GPa": 130, "shear_modulus_GPa": 58.2, "young_modulus_GPa": 152, "poisson_ratio": 0.3, "elastically_stable": true, "elastic_constants_GPa": {"C11": 215, "C12": 94.3, "C13": 87.3, "C33": 202, "C44": 55.2}, "density_g_per_cm3": 6.8, "hydrostatic_bulk_modulus_GPa": 130, "bulk_modulus_bounds_GPa": [130, 130], "shear_modulus_bounds_GPa": [58.1, 58.3], "universal_anisotropy_index": 0.02, "bulk_over_shear_modulus": 2.23, "young_moduli_along_x_y_z_GPa": [159, 159, 153], "linear_compressibilities_along_x_y_z_per_TPa": [2.43, 2.43, 2.84], "longitudinal_sound_speed_km_per_s": 5.52, "transverse_sound_speed_km_per_s": 2.93, "mean_sound_speed_km_per_s": 3.27, "debye_temperature_K": 411, "minimum_lattice_thermal_conductivity_W_per_m_K": 1.1}, "structure": {"cell": {"a": 8.774, "c": 5.578}, "sites": [["Pr", "6c", 0.0842, 0.3592, 0], ["W", "2b", "1/3", "2/3", 0.459], ["B", "2a", 0, 0, 0.3431], ["O", "6c", 0.0449, 0.1741, 0.3508], ["O", "6c", 0.1402, 0.6213, 0.2352], ["O", "6c", 0.2013, 0.7285, 0.6604]], "relaxed_in": "r²SCAN", "starting_structure": "a calculated one from the Materials Project"}, "ground_state": {"method": "r²SCAN", "program": "our DFT code", "energy_above_hull_meV_per_atom": 0, "magnetic_order_without_4f_moments": "none"}, "run_times": {"this_property": ["Our DFT code, r²SCAN relaxation in a fixed cell for the elastic constants, 5 runs (28 atoms, 96 k-points): from 20 s (4 steps) to 1.7 min (6 steps) on 16 vCPUs (AMD EPYC), summing to 4.7 min."]}}